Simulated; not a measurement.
{"step": "Ga–H + H′₂ → Ga–H′ + HH′", "site": "a dangling bond on Ga, backed by three N", "place": "0.9 Å into the GaN from interface 1, the Ga face, (0001), of GaN under Al₂SiO₅", "stack": "Al₂SiO₅ on GaN(0001)", "series": ["the step X–H + H′₂ → X–H′ + HH′ (X is the site's own atom), at the dangling bonds in a stack of Al₂SiO₅ on GaN(0001)"], "model": "The clean cell has 275 atoms and is 11.5 × 11.5 Å in the plane. It repeats 13 Å of GaN and 11 Å of amorphous Al₂SiO₅, with no vacuum. The cell is a periodic stack of 13 Å of GaN(0001), at its own r²SCAN lattice in the plane, and 11 Å of amorphous Al₂SiO₅, of about 2.8 g/cm³. The channel's two faces have 14 Ga–O, 7 N–Al, 5 N–Si, 3 N–H and 1 Ga–H bonds. The film has just enough oxygen to close every shell. The learned potentials NEP89 and PET-MAD melted the film and cooled it over about 110 ps, with restraints that kept the faces' chosen bonds, the layers and a small dipole, and kept it from crystallising. It was chosen from several such quenches for a clean gap and a weak field in the channel, in r²SCAN. r²SCAN made and undid 12 defects in it, to let it settle, and relaxed its atoms and its period. A real interface has many local structures, and this is only one model.", "method": "Plane-wave PAW DFT in our DFT code, with waves that fade out about a cutoff of 510 eV and end at 561, the one k-point (¼, ¼, ¼) and 0.01 eV of Gaussian smearing. A model of springs sketched routes for this step, with its possible partners and the sides from which they meet. PET-MAD and another learned potential followed those, and proposed 2 routes. The meta-GGA r²SCAN took a single point at each one's top, and relaxed the ends of each, with all atoms free in a fixed lattice. It ran a climbing-image nudged elastic band of five inner images on 1 of them. The screened hybrid HSE06 then relaxed that route's ends and band again. The values in the double range-separated hybrid HISS are single points on HSE06's structures. The values in r²SCAN+rVV10 and the GGA RPBE are single points on r²SCAN's structures. The periodic images of each stage's fitted dipole are removed by this study's own model of layered dielectrics. Every functional's start, top and end were solved with a search for lower electronic states. This is one step at one site of one model, and another mechanism can be lower. The energies have no vibrations, tunnelling or temperature.", "known_errors": "Against 10 measured activation energies of H₂'s reaction with dangling bonds and of the H's loss, with zero-point terms, HSE06 was 0.35 eV off on average (16% of their size). That missed our marks, but beat predicting no change between like cases. The others' mean misses were: HISS 0.36 eV (17%), r²SCAN 0.39 eV (18%). At the Si and Ge of a channel, its barriers counted from H₂ in the gas were on average 0.33 eV too low (21%), and its energies to free an H atom 0.48 eV too high (18%). Some of the measured barriers count from H₂ dissolved in the oxide, which could move that first error by 0.1 eV (6%) either way. Those are all in Si, SiGe, SiC or SiO₂, and no other material's, passivant's or step's energy was checked. In 162 cases drawn at random, a wider search from another seed found a top over 0.1 eV lower in r²SCAN for 11, by up to 1.05 eV (65% of its barrier). In 124 cases, VASP's r²SCAN barrier on the same structures differed by 0.01 eV on average (0.9%).", "conventions": "The reaction energy is the end's less the start's. Each is this route's own local minimum, with the reactants or the products side by side, and their lowest form can lie well under it. Atoms keep their numbers in the clean stack, but for added ones and the site's own H, which follow those, and z runs across the layers. Each near atom is given in one periodic image, so a bond may cross the cell's edge. An IAO charge is an atom's charge in our DFT code's intrinsic atomic orbitals.", "bonds_in_HSE06": {"broken": ["Ga150–H276", "H277–H278"], "formed": ["Ga150–H277", "H276–H278"]}, "barrier_eV": {"HSE06": 0.94, "HISS": 1.06, "r²SCAN": 0.94, "r²SCAN+rVV10": 0.93, "RPBE": 0.93}, "reverse_barrier_eV": {"HSE06": 0.68, "HISS": 0.8, "r²SCAN": 0.66, "r²SCAN+rVV10": 0.66, "RPBE": 0.64}, "reaction_energy_eV": {"HSE06": 0.26, "HISS": 0.26, "r²SCAN": 0.27, "r²SCAN+rVV10": 0.27, "RPBE": 0.29}, "eV over the neutral passivated site alone and H₂ in the gas": {"start": {"HSE06": 1.04, "HISS": 1.04, "r²SCAN": 0.98, "r²SCAN+rVV10": 0.86, "RPBE": 1.33}, "top": {"HSE06": 1.98, "HISS": 2.09, "r²SCAN": 1.91, "r²SCAN+rVV10": 1.79, "RPBE": 2.26}, "end": {"HSE06": 1.31, "HISS": 1.29, "r²SCAN": 1.25, "r²SCAN+rVV10": 1.13, "RPBE": 1.62}}, "agreement_of_the_functionals": {"spread_of_the_barrier": "0.13 eV, or 14% of HSE06's barrier", "all_give_the_reaction_energy_one_sign": true}, "paths": {"HSE06": {"distance_along_it_angstrom": [0.0, 0.48, 1.01, 1.5, 2.34, 3.12, 3.98], "uncorrected_energy_eV": [0.0, 0.03, 0.39, 0.94, 0.78, 0.42, 0.26], "lengths_angstrom": {"Ga150–H276": [1.55, 1.56, 1.59, 1.8, 2.04, 2.24, 2.36], "Ga150–H277": [2.84, 2.63, 2.4, 2.44, 2.11, 1.66, 1.57], "H276–H278": [1.83, 1.72, 1.29, 0.84, 0.77, 0.75, 0.74], "H277–H278": [0.75, 0.75, 0.81, 1.32, 1.78, 1.82, 1.89]}}, "r²SCAN": {"distance_along_it_angstrom": [0.0, 0.72, 1.45, 2.05, 2.68, 3.34, 3.93], "uncorrected_energy_eV": [0.0, 0.14, 0.94, 0.84, 0.58, 0.33, 0.27], "lengths_angstrom": {"Ga150–H276": [1.55, 1.56, 1.82, 2.01, 2.17, 2.34, 2.35], "Ga150–H277": [2.82, 2.49, 2.42, 2.2, 1.75, 1.6, 1.57], "H276–H278": [1.83, 1.53, 0.83, 0.77, 0.76, 0.74, 0.74], "H277–H278": [0.75, 0.76, 1.37, 1.71, 1.78, 1.8, 1.89]}}}, "hydrogen's_vibrations_in_r²SCAN": {"moving_atoms_with_all_others_held": ["H276", "H277", "H278"], "harmonic_modes_per_cm": {"start": [390, 471, 618, 709, 731, 791, 899, 2004, 4250], "top": ["407i", 548, 828, 894, 1017, 1127, 1246, 1400, 2951], "end": [430, 455, 560, 653, 727, 824, 1077, 1914, 4335]}, "zero_point_energy_to_add_eV": {"barrier": {"H": -0.053, "D": -0.037}, "reverse_barrier": {"H": -0.06, "D": -0.042}, "reaction_energy": {"H": 0.007, "D": 0.005}}}, "rates": {"about": "Estimates as (kT/h) exp(−barrier/kT), with any zero-point term above, and with no entropy or tunnelling. They are for atoms that already lie as at that end, so the supply of a reactant isn't in them. A barrier under 0.15 eV has none, nor has a path with no top between its ends, or an end that is held or that lies over a dip. The isotope ratio is from the harmonic partition functions of the modes above. An error of 0.1 eV is a factor of 18 at 125 °C, and of 6 at 400 °C.", "forward at 125 °C": {"log10_per_second": {"HSE06": 1.7, "HISS": 0.2, "r²SCAN": 1.7, "r²SCAN+rVV10": 1.8, "RPBE": 1.8}, "spread_in_decades": 1.6, "rate_over_that_with_D_for_every_moving_H": 2.3}, "forward at 400 °C": {"log10_per_second": {"HSE06": 6.5, "HISS": 5.6, "r²SCAN": 6.5, "r²SCAN+rVV10": 6.6, "RPBE": 6.6}, "spread_in_decades": 1.0, "rate_over_that_with_D_for_every_moving_H": 2.0}, "reverse at 125 °C": {"log10_per_second": {"HSE06": 5.1, "HISS": 3.6, "r²SCAN": 5.3, "r²SCAN+rVV10": 5.3, "RPBE": 5.6}, "spread_in_decades": 2.0, "rate_over_that_with_D_for_every_moving_H": 2.4}, "reverse at 400 °C": {"log10_per_second": {"HSE06": 8.5, "HISS": 7.6, "r²SCAN": 8.7, "r²SCAN+rVV10": 8.7, "RPBE": 8.8}, "spread_in_decades": 1.2, "rate_over_that_with_D_for_every_moving_H": 2.0}}, "electrons_in_HSE06": {"gap of GaN, eV": 3.21, "start": {"iao_charges": {"H276": -0.15, "H277": 0.02, "H278": 0.04, "Ga150": 0.69}}, "top": {"iao_charges": {"H276": -0.02, "H277": -0.26, "H278": 0.14, "Ga150": 0.86}, "localised orbitals over the valence edge of GaN": [{"eV": 0.21, "spin": "both", "filling": 1.0, "largest_shares": {"H277": 0.35, "N125": 0.12, "H276": 0.08, "O151": 0.06}}]}, "end": {"iao_charges": {"H276": 0.04, "H277": -0.17, "H278": 0.04, "Ga150": 0.69}, "localised orbitals over the valence edge of GaN": [{"eV": -0.04, "spin": "both", "filling": 1.0, "largest_shares": {"H277": 0.29, "N135": 0.16, "N134": 0.07, "Ga150": 0.06}}]}}, "ends_in_HSE06": {"start": [{"atom": "H276", "bonds_angstrom": {"Ga150": 1.552}}, {"atom": "H277", "bonds_angstrom": {"H278": 0.748}}, {"atom": "H278", "bonds_angstrom": {"H277": 0.748}}, {"atom": "Ga150", "bonds_angstrom": {"H276": 1.552, "N132": 1.942, "N134": 1.974, "N135": 1.98}, "bond_angles_degrees": [98.4, 104.9, 107.7, 107.8, 113.9, 124.3]}], "end": [{"atom": "H276", "bonds_angstrom": {"H278": 0.744}}, {"atom": "H277", "bonds_angstrom": {"Ga150": 1.575}}, {"atom": "H278", "bonds_angstrom": {"H276": 0.744}}, {"atom": "Ga150", "bonds_angstrom": {"H277": 1.575, "N135": 1.962, "N134": 1.972, "N132": 1.978}, "bond_angles_degrees": [90.4, 98.9, 107.0, 107.8, 115.7, 137.0]}]}, "near_atoms_in_HSE06_angstrom": {"start": {"H278": [0.73, 0.4, 0.18], "H276": [-0.86, -0.48, 0.0], "H277": [1.19, 0.98, 0.27], "Ga150": [-0.83, 0.0, -1.47], "O198": [0.88, -0.51, 2.24], "O175": [-1.46, 1.08, 1.57], "N134": [0.62, -1.17, -2.13], "Al170": [-0.84, -0.43, 2.45], "N135": [-0.4, 1.85, -2.02], "Ga139": [2.38, -0.68, -1.48], "Ga136": [1.34, 2.44, -1.41], "Si238": [2.38, -0.29, 1.78], "O154": [2.78, -0.91, 0.34], "O151": [0.92, 2.96, 0.45], "Al172": [-0.64, 2.72, 1.45], "O164": [0.1, -3.3, 0.25], "O247": [-1.58, -2.0, 2.19], "N132": [-2.58, -0.44, -2.17], "Ga149": [0.13, -2.95, -1.59], "N125": [2.76, 1.18, -1.95], "O161": [-2.85, -2.59, 0.22], "O228": [3.07, 1.16, 1.98], "Al212": [-1.5, -3.57, 1.06], "Ga146": [-2.98, -2.22, -1.56], "Al265": [-3.35, -1.97, 1.82]}, "top, those over 0.1 Å from the start": {"H278": [0.0, 0.0, 0.0], "H276": [-0.72, -0.43, 0.01], "H277": [1.07, 0.71, -0.28], "Ga150": [-0.78, 0.04, -1.72], "O198": [0.82, -0.3, 2.07], "Ga136": [1.33, 2.23, -1.24], "N125": [2.83, 1.16, -2.02]}, "end, those over 0.1 Å from the start": {"H278": [-0.57, -1.14, 0.19], "H276": [-1.3, -1.32, 0.18], "H277": [0.07, 0.6, -0.15], "Ga150": [-0.65, 0.21, -1.5], "O198": [0.76, -0.29, 2.07], "O175": [-1.57, 0.98, 1.53], "N135": [-0.36, 2.02, -2.2], "O154": [2.71, -0.84, 0.31], "O151": [0.95, 2.87, 0.43], "Al172": [-0.63, 2.57, 1.39], "N132": [-2.46, -0.37, -2.05]}}, "run_times": ["r²SCAN relaxation in our DFT code (275 atoms): 123 s on 16 vCPUs (AMD EPYC).", "r²SCAN single point with a search for lower states in our DFT code, 4 runs (275 to 277 atoms): 134 to 507 s each on 16 vCPUs (AMD EPYC, Intel Xeon).", "sketches of the reaction's routes from a model of springs: 4 s on 2 vCPUs (AMD EPYC).", "searches for saddles and their ends with a learned potential, and not DFT (277 atoms): 25 s on one shared H100.", "r²SCAN single point in our DFT code, 2 runs (277 atoms): 70 to 167 s each on 16 vCPUs (AMD EPYC, Intel Xeon).", "r²SCAN relaxation of a reaction's end in our DFT code, 4 runs (277 atoms): 114 to 636 s each on 16 vCPUs (AMD EPYC, Intel Xeon).", "search of the reaction's routes with the learned potential PET-MAD (277 atoms): 1,388 s on 16 vCPUs (AMD EPYC).", "r²SCAN elastic band in our DFT code (277 atoms): 775 s on 16 vCPUs (AMD EPYC).", "HSE06 relaxation in our DFT code (275 atoms): 426 s on 16 vCPUs (AMD EPYC).", "HSE06 single point with a search for lower states in our DFT code (275 atoms): 43 s on one H200.", "HSE06 relaxation of a reaction's end in our DFT code, 2 runs (277 atoms): 492 to 597 s each on 16 vCPUs (AMD EPYC, Intel Xeon 6975P-C).", "HSE06 elastic band in our DFT code (277 atoms): 2,253 s on 32 vCPUs (AMD EPYC).", "HSE06 single point with a search for lower states in our DFT code, 3 runs (277 atoms): 737 to 821 s each on 32 vCPUs (AMD EPYC).", "HISS single point with a search for lower states in our DFT code, 3 runs (277 atoms): 1,100 to 1,201 s each on 32 vCPUs (AMD EPYC, Intel Xeon).", "HISS single point with a search for lower states in our DFT code (275 atoms): 75 s on one H100.", "RPBE single point with a search for lower states in our DFT code, 4 runs (275 to 277 atoms): 118 to 201 s each on 16 vCPUs (AMD EPYC, Intel Xeon).", "r²SCAN+rVV10 single point with a search for lower states in our DFT code, 4 runs (275 to 277 atoms): 208 to 352 s each on 16 vCPUs (Intel Xeon).", "r²SCAN displacements of hydrogen in our DFT code, 3 runs (277 atoms): 482 to 1,114 s each on 16 vCPUs (AMD EPYC, AMD EPYC 9755, Intel Xeon)."]}